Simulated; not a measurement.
{"formula": "Sr3Al2As4", "space_group": "C2/c", "property": "point defect", "of": {"defect": "As vacancy", "site": ["As", "8f", 0.159, 0.0822, 0.5741]}, "method": {"name": "HSE06 supercell at one k-point, with the atoms held where r²SCAN+rVV10 left them after a search in PBEsol, and corrected for its size", "program": "VASP 6.6.1, with our DFT code for the band gap and the permittivities, and pydefect 0.10.1 for the correction", "known_error": "Seven anion vacancies' levels were 0.5 eV from measured ones on average."}, "notes": ["Charges from +3 to −1 were calculated, in a supercell of 54 atoms whose images lie 10.4 Å apart. There, at one mean-value k-point, away from Γ, VASP relaxed 14 defect structures with PBEsol, and then, with r²SCAN+rVV10, the best at each charge that the defect held. A relaxation stops, often at its first step in the second functional, once it is predicted to gain under 4 meV more in the first or 8 meV in the second, and that gain is counted. One that runs out of steps may have up to 50 meV left. The size correction (after Kumagai and Oba) uses a static permittivity of 13.6 to 17.4 by axis. Of two sites it is on the one that is lowest at a charge of +3, by 0.57 eV in PBEsol. Its other charges were started only there, and on another site its levels may differ.", "The remaining notes are on the crystal's structure and ground state.", "The gap in r²SCAN+rVV10 is typically 20 to 30% too narrow, by our tests."], "caution": "Some of these results are doubtful; see the notes after them.", "structure": {"cell": {"a": 13.5, "b": 10.442, "c": 6.806, "beta": 90.48}, "sites": [["Sr", "4e", 0, 0.0982, 0.25], ["Sr", "8f", 0.1221, 0.3704, 0.5381], ["Al", "8f", 0.205, 0.1234, 0.9189], ["As", "8f", 0.116, 0.3245, 0.0245], ["As", "8f", 0.159, 0.0822, 0.5741]], "relaxed_in": "r²SCAN+rVV10", "starting_structure": "a calculated one from the Materials Project"}, "values": {"host_band_gap_eV": 1.78, "stable_charges": [3, 2, 1, 0, -1], "further_charges_may_be_stable": true, "transition_levels": [{"charges": "+3/+2", "above_valence_band_eV": 0.08, "below_conduction_band_eV": 1.7}, {"charges": "+2/+1", "above_valence_band_eV": 0.16, "below_conduction_band_eV": 1.62}, {"charges": "+1/0", "above_valence_band_eV": 1.15, "below_conduction_band_eV": 0.62}, {"charges": "0/-1", "above_valence_band_eV": 1.33, "below_conduction_band_eV": 0.45}]}, "ground_state": {"method": "r²SCAN+rVV10", "program": "our DFT code", "energy_above_hull_meV_per_atom": 0, "magnetic_order": "none"}, "notes_on_the_results": {"notes": ["VASP then ran HSE06 on five of the defect's structures and on the perfect cell, with the atoms held. Those are the states that were stable in r²SCAN or might become so, and the hybrid hasn't tested any other charge. The valence-band top is the perfect cell's highest level, moved by r²SCAN's step from its k-point to the true top, and the gap of 1.8 eV is HSE06's by our DFT code.", "As the Fermi level rises through the gap, the defect's charge goes from +3 to +2, then +1, then 0, then −1. (+3/+2) lies 0.08 eV above the valence-band top and 1.70 eV below the conduction-band bottom. (+2/+1) lies 0.16 eV above the valence-band top and 1.62 eV below the conduction-band bottom. (+1/0) lies 1.15 eV above the valence-band top and 0.62 eV below the conduction-band bottom. (0/−1) lies 1.33 eV above the valence-band top and 0.45 eV below the conduction-band bottom.", "Counting from the valence-band top, the study from r²SCAN+rVV10's energies, in the same gap, has (+2/+1) at 0.14 eV; (+1/0) at 1.08 eV; (0/−1) at 1.35 eV.", "At a charge of +3, its 2 nearest Al (at first 2.47 Å away) move about 0.55 Å outwards. At a charge of +2, with one unpaired electron and 31% of the atoms' spin on one As and one Al, its 2 nearest Al (at first 2.47 Å away) move about 0.2 Å outwards. At a charge of +1, its 2 nearest Al (at first 2.47 Å away) move about 0.2 Å inwards. At a charge of 0, with one unpaired electron and 41% of the atoms' spin on two Al, its 2 nearest Al (at first 2.47 Å away) move about 0.2 Å inwards. At a charge of −1, its 2 nearest Al (at first 2.47 Å away) move about 0.2 Å inwards.", "That near the valence-band top, and at so high a charge, (+3/+2) and (+2/+1) may not lie in the gap at all, given the error of the correction for the cell's size.", "The study in r²SCAN has these doubts, which the hybrid hasn't tested. With the Fermi level at the conduction-band bottom, Al on As's site and a distant vacancy of Al together cost 0.7 eV less, so there this vacancy may turn into such a pair.", "The charges +2 and 0 are stable by 0.09 eV at most, which is within this method's error, so they may not all be stable."]}, "run_times": {"this_property": ["Our DFT code, r²SCAN single point (18 atoms, 24 k-points): 7 s on 4 vCPUs (AMD EPYC).", "Our DFT code, r²SCAN single point (18 atoms, 90 k-points): 14 s on 16 vCPUs (AMD EPYC).", "Our DFT code, r²SCAN single point with band energies (18 atoms, 24 k-points, bands at 64 k-points): 16 s on 16 vCPUs (AMD EPYC).", "Our DFT code, r²SCAN single point with band energies, 2 runs (18 atoms): 12 s (24 k-points, bands at 5 k-points) and 27 s (50 k-points, bands at 4 k-points) on 4 vCPUs (AMD EPYC).", "Our DFT code, HSE06 single point with band energies (18 atoms, 36 k-points, bands at 1 k-point): 2.2 min on 32 vCPUs (AMD EPYC).", "Our DFT code, r²SCAN DFPT Γ-point phonons, permittivity and Born charges with their ground state (18 atoms, 30 k-points, further k-points of its own for the field's response): 7.4 min on 16 vCPUs (Intel Xeon).", "pydefect, finite-size charge corrections, 19 runs: 2 to 3 s each on 4 vCPUs, summing to 41 s.", "Its runs, timed or not, include those on the perfect crystal, and the semilocal search for the defect's structures."]}}